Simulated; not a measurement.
{"formula": "CePtCl6", "space_group": "C2/m", "property": "refractive index and optical absorption", "method": {"name": "r²SCAN with spin–orbit coupling, by independent particles, with the shift that would give HSE06's gap without the coupling, and without excitons, local fields or phonons", "program": "dft", "known_error": "In our tests it missed 15 measured gaps of compounds of Tl, Pb or Bi by 0.4 eV on average, mostly too low, and eight refractive indices were 4% too high."}, "notes": ["Each transition is smeared by 0.1 eV, which limits how well an onset is placed.", "The remaining notes are on the crystal's structure and ground state.", "With spin–orbit coupling a gap in r²SCAN+rVV10 is usually too narrow, so it needn't be nearer the real one than the gap without."], "caution": "Some of these results are doubtful; see the notes after them.", "values": {"refractive_index_at_long_wavelengths": 2.19, "electronic_permittivity": 4.79, "refractive_index_at_589_nm": 2.75, "refractive_index_at_589_nm_by_polarisation": {"along b": 2.05, "along c": 2.58, "perpendicular to the bc plane": 3.47}, "birefringence_at_long_wavelengths": 0.421, "birefringence_at_589_nm": 1.427, "abbe_number": null, "onset_of_direct_absorption_at_1_per_μm_eV": 1.73, "onset_above_band_gap_eV": 0.01, "onset_of_direct_absorption_at_10_per_μm_eV": 2.12, "direct_absorption_at_589_nm_per_μm": 9.3, "efficiency_of_an_ideal_solar_cell_0.5_μm_thick_by_direct_absorption_percent": 27.8}, "structure": {"cell": {"a": 6.724, "b": 10.458, "c": 7.293, "beta": 121.85}, "sites": [["Ce", "2a", 0, 0, 0], ["Pt", "2c", 0, 0, 0.5], ["Cl", "4i", 0.4415, 0, 0.2243], ["Cl", "8j", 0.0152, 0.1648, 0.7204]], "relaxed_in": "r²SCAN+rVV10", "starting_structure": "a calculated one from the Alexandria database"}, "ground_state": {"method": "r²SCAN+rVV10", "program": "dft", "energy_above_hull_meV_per_atom": 122, "magnetic_order": "none"}, "notes_on_the_results": {"notes": ["Every transition is moved up by 1.19 eV, which without the coupling would make the least direct gap 1.99 eV, as in HSE06. The coupling narrows r²SCAN's least direct gap by 0.27 eV, to 0.53 eV, which the shift makes 1.72 eV. The band gap is taken as 1.72 eV too, since the change in r²SCAN's would leave the one in HSE06 at 1.73 eV, above that direct gap.", "The absorption at 589 nm is rough: near that height above the edge, a sum on this k-mesh without the coupling is up to 70% off the converged absorption. The absorption that is given below without the coupling is the converged one.", "Some polarisation reaches 1 per μm at 1.72 eV, and at 1.93 eV all of them do, a spread of 0.22 eV. The first polarisation lies along c and the last perpendicular to the bc plane, 89° apart.", "Up to 9 eV, the mean ε₂, smoothed by 0.1 eV, has 5 peaks, of which the lowest in energy and the most prominent are 5.6 at 2.6 eV, 2.4 at 5.1 eV, 2.3 at 6.1 eV and 4.8 at 7.6 eV.", "Light of 589 nm lies above the direct gap, so the index there is the real part of a complex one, which we haven't tested and which can change fast with the wavelength. The mean index rises by 0.2858 from 656 to 486 nm, for an Abbe number of 6.1, which doesn't count, since the crystal absorbs at or near those wavelengths.", "Sunlight (AM1.5G) offers 22.0 mA/cm² above the band gap of 1.72 eV, of which a film 500 nm thick on a mirror, with no reflection at its front, absorbs 21.3. With only the radiative loss of a perfect absorber with that gap, a film's efficiency would be 27.8%. That is as uncertain as the absorption near the edge.", "Without the coupling, by the same functional and shift, absorption would reach 1 per μm at 2.09 eV, which is 0.10 eV above its band gap of 1.99 eV; the spread between polarisations would be 0.37 eV; at 589 nm the absorption would be 1.2 per μm and the index 2.56; a film's efficiency would be 20.2%.", "Local fields would lower the index and the absorption most for light polarised perpendicular to its chains. The shift exceeds the unshifted direct gap with the coupling, so the strength of the absorption near the edge is uncertain. r²SCAN misplaces the f levels of Ce, so the transitions from or to them are unreliable.", "The remaining notes are on the crystal's structure and ground state.", "In our tests on compounds of Rh, Ir, Pd, Pt or Au with oxygen or a halogen, so narrow a gap in r²SCAN+rVV10 was typically 45 to 65% narrower than HSE06's, which may itself be too wide."]}, "run_times": {"this_property": ["r²SCAN single point, 2 runs (8 atoms): 8 s (48 k-points) and 15 s (180 k-points) on 4 vCPUs (Intel Xeon).", "r²SCAN single point with band energies (8 atoms, 96 k-points, bands at 194 k-points): 10 s on 16 vCPUs (Intel Xeon).", "r²SCAN single point with band energies, 2 runs (8 atoms, 96 k-points): 15 s (bands at 45 k-points) and 16 s (bands at 75 k-points) on 4 vCPUs (Intel Xeon).", "HSE06 single point with band energies (8 atoms, 84 k-points, bands at 6 k-points): 2.5 min on 16 vCPUs (Intel Xeon).", "r²SCAN+SOC single point with band energies (8 atoms, 84 k-points, with a search for the band edges over many further k-points): 27 s on 16 vCPUs (Intel Xeon).", "r²SCAN+SOC single point with independent-particle optics (8 atoms, 294 k-points, 2,352-point k-mesh for the optics, 114 empty bands): 26 min on 32 vCPUs (Intel Xeon).", "r²SCAN single point with independent-particle optics (8 atoms, 294 k-points, 2,352-point k-mesh for the optics, 93 bands): 1.9 min on 16 vCPUs (Intel Xeon).", "r²SCAN single point with independent-particle optics (8 atoms, 160 k-points, 80-point k-mesh for the optics, 93 bands, k·p interpolation between the k-points): 78 s on 4 vCPUs (Intel Xeon).", "Together these used 16 vCPU-hours."]}}